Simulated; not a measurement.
{"formula": "LaSiBO5", "space_group": "P3_1", "property": "second-order optical susceptibility", "method": {"name": "r²SCAN perturbation theory to third order, for the electrons at low frequency with the ions held", "program": "The DFT code, with our own scripts for the figures over directions", "known_error": "In our tests on 17 crystals with gaps over 1.5 eV in r²SCAN, a main entry was typically 15% from the one measured with infrared light and at worst 3 times it, in NaNO₂, and small entries were far rougher."}, "notes": ["The response has local fields but no excitons, and keeps r²SCAN's own gap, which is about 5.2 eV on its k-mesh, though a mesh can miss the band edges.", "d is half of χ⁽²⁾, in Voigt's notation with x along a and z along c. Symmetry, and Kleinman's at low frequency, gives the entries that aren't listed, and all change sign in the inverted crystal.", "A powder's d is Kurtz and Perry's root mean square over orientations, which ignores phase matching. The largest d is a size, without its sign.", "Miller's ratio is the powder's d over the cube of the mean linear susceptibility.", "The remaining notes are on the crystal's structure and ground state.", "The gap in r²SCAN is typically 20 to 30% too narrow, by our tests."], "values": {"powder_d_pm_per_V": 0.67, "largest_d_with_pump_and_harmonic_polarised_alike_pm_per_V": 0.97, "light_polarised_for_that_d": "at θ = 74° from z and φ = −7° from x", "d_pm_per_V": {"d11": 0.74, "d33": -0.64, "d31": 0.35, "d22": 0.3}, "refractive_indices_for_light_polarised": {"across c": 1.803, "along c": 1.818}, "miller_ratio_pm_per_V": 0.057}, "structure": {"cell": {"a": 6.89, "c": 6.738}, "sites": [["La", "3a", -0.0008, 0.4094, 0], ["Si", "3a", 0.4155, 0.002, 0.1683], ["B", "3a", 0.0122, 0.8989, 0.979], ["O", "3a", 0.0524, 0.0011, 0.7851], ["O", "3a", 0.1348, 0.6068, 0.6611], ["O", "3a", 0.1532, 0.3465, 0.361], ["O", "3a", 0.3324, 0.1414, 0.3136], ["O", "3a", 0.5458, 0.3987, 0.6716]], "relaxed_in": "r²SCAN", "starting_structure": "a calculated one from the Materials Project"}, "ground_state": {"method": "r²SCAN", "program": "dft", "energy_above_hull_meV_per_atom": 0, "magnetic_order": "none"}, "run_times": {"this_property": ["r²SCAN DFPT Raman tensors and χ⁽²⁾ with their ground state (24 atoms, 3×3×3 k-mesh, further k-points of its own for the field's response): 1.9 min on 16 vCPUs (Intel Xeon)."]}}